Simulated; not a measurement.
{"series": "Reduction of M(III) with 3 × ammonia, at a net charge of +3, to M(II), with no proton", "what_changes": "the element M", "about": "These values are gathered from the members' own records, and the series may have further members that aren't given here. A pair of members is compared in the methods that have both. The methods disagree on it if two put it in opposite orders, each by more than any stated margin, and it's otherwise too close to tell if one is within that margin. Signs are counted likewise. A percentage is null where the mean size is within the margin. Agreement between methods doesn't show that they're right.", "quantities": [{"quantity": "standard potential against the hydrogen electrode, in V, with 12 outer waters", "methods_and_checks": ["Single points in def2-TZVPD and SMD water, with any CCSD(T) in a local approximation (DLPNO) and near its basis limit, on B3LYP-D4's structures and vibrations of the lowest forms that a learned potential proposed, at 25 °C. Any CCSD(T) has ωB97M-V's outer waters. All methods share their arrangements, which scatter by about 6 kJ/mol a solute, so small differences between members may be chance. Against 76 potentials that were measured, or follow from measured constants, ωB97M-V's values with 12 outer waters were 0.20 V off on average (34% of their mean size), with a mean error of +0.12. The other methods' average misses were: PBE0-D3(BJ) 0.19, r²SCAN-D4 0.31, CCSD(T) 0.08 (on 12). Between like-charged cases that differ only in the ion or the ligand, the 104 changes were off by 35% of their measured mean size, and 96% of the 83 of 0.2 V or more had the right sign. Within one oxidation state, the 46 changes were off by 14% of their measured mean size, and 100% of the 35 of 0.2 V or more had the right sign. The check of ωB97M-V, whose marks were 0.3 V, 50% and 85%, was passed."], "members": [{"member": "Mn", "note": "[Mn(NH₃)₃(H₂O)₃]³⁺ + e⁻ ⇌ [Mn(NH₃)₃(H₂O)₃]²⁺.", "ωB97M-V": 1.24, "PBE0-D3(BJ)": 1.12, "r²SCAN-D4": 0.69}, {"member": "Fe", "note": "[Fe(NH₃)₃(H₂O)₃]³⁺ + e⁻ ⇌ [Fe(NH₃)₃(H₂O)₃]²⁺.", "ωB97M-V": 1.0, "PBE0-D3(BJ)": 0.89, "r²SCAN-D4": 0.39}, {"member": "Co", "note": "[Co(NH₃)₃(H₂O)₃]³⁺ + e⁻ ⇌ [Co(NH₃)₃(H₂O)₃]²⁺. Its record lists a doubt.", "ωB97M-V": 1.08, "PBE0-D3(BJ)": 1.25, "r²SCAN-D4": 0.4}, {"member": "Ni", "note": "[Ni(NH₃)₃(H₂O)₃]³⁺ + e⁻ ⇌ [Ni(NH₃)₃(H₂O)₃]²⁺.", "ωB97M-V": 2.11, "PBE0-D3(BJ)": 2.1, "r²SCAN-D4": 1.51}, {"member": "Cu", "note": "[Cu(NH₃)₃(H₂O)₃]³⁺ + e⁻ ⇌ [Cu(NH₃)₃(H₂O)₂]²⁺ + H₂O.", "ωB97M-V": 2.39, "PBE0-D3(BJ)": 2.37, "r²SCAN-D4": 1.74}, {"member": "Ru", "note": "[Ru(NH₃)₃(H₂O)₃]³⁺ + e⁻ ⇌ [Ru(NH₃)₃(H₂O)₃]²⁺.", "ωB97M-V": 0.28, "PBE0-D3(BJ)": 0.25, "r²SCAN-D4": -0.04}], "agreement": {"margin": 0.05, "all methods": {"on_each_member's_sign": {"agree": 5, "disagree": 0, "too_close_to_tell": 1}, "on_each_pair's_order": {"agree": 13, "disagree": 1, "too_close_to_tell": 1}}, "PBE0-D3(BJ) against ωB97M-V": {"on_each_member's_sign": {"agree": 6, "disagree": 0}, "on_each_pair's_order": {"agree": 14, "disagree": 1}, "mean_difference": -0.02, "mean_absolute_difference_as_percent_of_the_mean_size": 5.7, "mean_absolute_difference_in_changes_between_members_as_percent_of_their_mean_size": 12.5}, "r²SCAN-D4 against ωB97M-V": {"on_each_member's_sign": {"agree": 5, "disagree": 0, "too_close_to_tell": 1}, "on_each_pair's_order": {"agree": 14, "disagree": 0, "too_close_to_tell": 1}, "mean_difference": -0.568, "mean_absolute_difference_as_percent_of_the_mean_size": 42.1, "mean_absolute_difference_in_changes_between_members_as_percent_of_their_mean_size": 15.0}}}, {"quantity": "standard potential against the hydrogen electrode, in V, with no outer waters", "methods_and_checks": ["Single points in def2-TZVPD and SMD water, with any CCSD(T) in a local approximation (DLPNO) and near its basis limit, on B3LYP-D4's structures and vibrations of the lowest forms that a learned potential proposed, at 25 °C. Each species' form was chosen by ωB97M-V, allowing for outer waters, and so needn't be its lowest without them, or in another method. Against 76 potentials that were measured, or follow from measured constants, ωB97M-V's values with no outer waters were 0.47 V off on average (83% of their mean size), with a mean error of +0.43. The other methods' average misses were: PBE0-D3(BJ) 0.36, r²SCAN-D4 0.27, LC-ωPBE-D3(BJ) 0.44, CCSD(T) 0.29 (on 12). Between like-charged cases that differ only in the ion or the ligand, the 104 changes were off by 29% of their measured mean size, and 99% of the 83 of 0.2 V or more had the right sign. Within one oxidation state, the 46 changes were off by 18% of their measured mean size, and 100% of the 35 of 0.2 V or more had the right sign. The check of ωB97M-V, whose marks were 0.3 V, 50% and 85%, was missed."], "members": [{"member": "Mn", "note": "[Mn(NH₃)₃(H₂O)₃]³⁺ + e⁻ ⇌ [Mn(NH₃)₃(H₂O)₃]²⁺.", "ωB97M-V": 1.59, "PBE0-D3(BJ)": 1.3, "r²SCAN-D4": 0.88, "LC-ωPBE-D3(BJ)": 1.33}, {"member": "Fe", "note": "[Fe(NH₃)₃(H₂O)₃]³⁺ + e⁻ ⇌ [Fe(NH₃)₃(H₂O)₃]²⁺.", "ωB97M-V": 1.52, "PBE0-D3(BJ)": 1.2, "r²SCAN-D4": 0.79, "LC-ωPBE-D3(BJ)": 1.44}, {"member": "Co", "note": "[Co(NH₃)₃(H₂O)₃]³⁺ + e⁻ ⇌ [Co(NH₃)₃(H₂O)₃]²⁺. Its record lists a doubt.", "ωB97M-V": 1.58, "PBE0-D3(BJ)": 1.56, "r²SCAN-D4": 0.74, "LC-ωPBE-D3(BJ)": 1.31}, {"member": "Ni", "note": "[Ni(NH₃)₃(H₂O)₃]³⁺ + e⁻ ⇌ [Ni(NH₃)₃(H₂O)₃]²⁺.", "ωB97M-V": 2.56, "PBE0-D3(BJ)": 2.29, "r²SCAN-D4": 1.74, "LC-ωPBE-D3(BJ)": 2.25}, {"member": "Cu", "note": "[Cu(NH₃)₃(H₂O)₃]³⁺ + e⁻ ⇌ [Cu(NH₃)₃(H₂O)₂]²⁺ + H₂O.", "ωB97M-V": 3.01, "PBE0-D3(BJ)": 2.75, "r²SCAN-D4": 2.16, "LC-ωPBE-D3(BJ)": 2.8}, {"member": "Ru", "note": "[Ru(NH₃)₃(H₂O)₃]³⁺ + e⁻ ⇌ [Ru(NH₃)₃(H₂O)₃]²⁺.", "ωB97M-V": 0.74, "PBE0-D3(BJ)": 0.44, "r²SCAN-D4": 0.2, "LC-ωPBE-D3(BJ)": 0.42}], "agreement": {"margin": 0.05, "all methods": {"on_each_member's_sign": {"agree": 6, "disagree": 0}, "on_each_pair's_order": {"agree": 12, "disagree": 3}}, "PBE0-D3(BJ) against ωB97M-V": {"on_each_member's_sign": {"agree": 6, "disagree": 0}, "on_each_pair's_order": {"agree": 14, "disagree": 0, "too_close_to_tell": 1}, "mean_difference": -0.243, "mean_absolute_difference_as_percent_of_the_mean_size": 13.3, "mean_absolute_difference_in_changes_between_members_as_percent_of_their_mean_size": 11.3}, "r²SCAN-D4 against ωB97M-V": {"on_each_member's_sign": {"agree": 6, "disagree": 0}, "on_each_pair's_order": {"agree": 13, "disagree": 0, "too_close_to_tell": 2}, "mean_difference": -0.748, "mean_absolute_difference_as_percent_of_the_mean_size": 40.8, "mean_absolute_difference_in_changes_between_members_as_percent_of_their_mean_size": 14.0}, "LC-ωPBE-D3(BJ) against ωB97M-V": {"on_each_member's_sign": {"agree": 6, "disagree": 0}, "on_each_pair's_order": {"agree": 12, "disagree": 2, "too_close_to_tell": 1}, "mean_difference": -0.242, "mean_absolute_difference_as_percent_of_the_mean_size": 13.2, "mean_absolute_difference_in_changes_between_members_as_percent_of_their_mean_size": 10.4}}}]}